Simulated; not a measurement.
{"what": "The least recoil energy that knocks Cl off a surface, as in sputtering and in the ion step of plasma atomic layer etching", "surface": "Si(111), with one H on each top Si atom, then modified (added HCl: 3 in the cell, or 2.6 per nm²)", "kick": "It's given to the Cl atom, along the outward normal.", "series": "Other records change the material, its ending, the modifier, its coverage, the kicked atoms or the angle.", "method": "Born–Oppenheimer molecular dynamics in plane-wave PAW DFT, with r²SCAN in VASP, a cutoff of 400 eV and no dipole correction. It has a shifted 2×2 mesh, Gaussian smearing of 0.08 eV, whose free energy it follows, and the PAW files Cl, H and Si.", "search": "The kicked atoms are given one common velocity, and the rest start still, at 0 K. Velocity Verlet moves them on VASP's forces, with no thermostat and a time step that keeps each move under about 0.1 Å. As bonds stretch, the electrons are solved again from spin-polarised starts, and a lower state is taken. A trial near the threshold then goes back to about where that state became the lower. The energy that it still gains is added to the outward motion of the kicked atoms and their ligands. A trial ends once the leading atom has turned back, or has come clear, with whatever it carries, by 2.5 Å more than the covalent radii's sum and at least 4 Å, or by 0.8 Å less once it's over the whole slab and pulled by under 0.2 eV/Å. One that does neither in 1.6 ps or 700 steps, or that nears the slab's next image, counts as not leaving. One that is clear counts as leaving if it has energy to spare. That is its kinetic energy along the normal, less the binding that remains and the numerical drift of the total energy, of which a hot molecule, or one with atoms that weren't kicked, is charged only its rise's share. The binding comes from the slab and the fragment calculated apart, each neutral and as it stands. Kicks are tried until one that takes it off and one that doesn't lie within 6%. That assumes that a stronger kick never does less, which can fail where the atom runs into others or can take them with it. Where that seemed likely, a weaker kick was tried too.", "limits": "This is one site and one direction, and counts only the first flight. What leaves is taken to be neutral, and the electrons stay in their lowest state that was found. Their total spin is free to change, which a real flight may be too quick for, and would then cost more. There are no vibrations, which would spread the threshold, and no spin–orbit coupling, which would lower it for a heavy open-shell atom. It isn't the ion energy at which sputtering begins, since an ion passes on only part of its energy, and that has to be turned outwards.", "check_against_measurements": "Three thresholds in r²SCAN were checked against electron-beam damage. A threshold's largest part is the energy to free an atom, which was checked by 24 elements' cohesive energies, without zero-point or spin–orbit terms. In r²SCAN those are a mean of 0.36 eV (6%) off, and the differences between elements 0.51 eV (25%), of which 94% have the right sign. The three thresholds meet the marks that were set beforehand, but those differences miss theirs, of 20%, so a comparison between elemental solids is rough. Its bonds to other elements weren't checked.", "slab": "Cl₃H₂₁Si₅₄, over 115 Å². The slab was cut from the bulk crystal, with 3 bilayers and an H-capped back. The lowest bilayer and its H are held. The modified layer is the lowest, in r²SCAN+rVV10 in our DFT code, of those that learned potentials proposed after 8,599 trial structures. A plasma leaves a layer that is less ordered, and often thicker. Its lattice is r²SCAN+rVV10's, from our DFT code. Its free atoms were relaxed in r²SCAN in VASP, to a largest force of 0.04 eV/Å.", "threshold_in_r²SCAN": {"eV": 3.9, "between_eV": [3.8, 3.997], "found": "as the middle of those two kicks, to within 2.5%", "the_Cl_leaves_just_above_it_as": "Cl₃Si"}, "the_kicked_atoms": {"about": "In r²SCAN, before the kick. Bonds are judged by distance, up to 1.25 times the covalent radii's sum, but none is counted between a compound's cations, and only one for an H on a non-metal. Bader's charges scatter by about 0.1 e between like atoms, and divide a bond between the host's own atoms unreliably.", "kicked_mass_Da": 35.5, "depth_of_the_Cl_under_the_highest_atom_Å": 0.0, "bonds_to_the_rest_Å": {"Cl–Si": [2.05]}, "Bader_charges_e": {"the_kicked_Cl": -0.73, "mean_of_the_atoms_that_hold_it": {"Si": 1.85}}, "the_slab's_gap_on_these_k_points_eV": 1.59}, "frozen_removal_energy": {"about": "The energy to take the kicked atoms far away with every atom frozen, theirs and the slab's, as single points on the r²SCAN structure. The slab and the free atoms are each neutral, and each the lowest that a few starting spins led to. The other methods start from r²SCAN's electronic states, and only rVV10 has long-range dispersion. Nothing relaxes, so it's more than a desorption energy.", "eV": {"r²SCAN": 4.43, "r²SCAN+rVV10": 4.53, "PBEsol": 4.7, "RPBE": 4.11, "HSE06": 4.42}, "the_methods": "agree that it costs energy", "spread_eV": 0.59, "spread_%_of_r²SCAN's": 13.3, "moments_in_r²SCAN_μB": {"free Cl": 1, "the slab that is left": 1.0}}, "trials_in_r²SCAN": [{"kick_eV": 3.265, "outcome": "the Cl turned back", "after_fs": 137, "steps_calculated": 63, "highest_rise_Å": 2.32, "drift_of_the_total_energy_%_of_the_kick": 0.1}, {"kick_eV": 3.613, "outcome": "the Cl turned back", "after_fs": 145, "steps_calculated": 67, "highest_rise_Å": 2.47, "drift_of_the_total_energy_%_of_the_kick": 0.4}, {"kick_eV": 3.8, "outcome": "the Cl turned back", "after_fs": 154, "steps_calculated": 71, "highest_rise_Å": 2.55, "drift_of_the_total_energy_%_of_the_kick": 0.5}, {"kick_eV": 3.997, "outcome": "Cl₃Si leaves", "after_fs": 349, "steps_calculated": 160, "highest_rise_Å": 3.68, "kinetic_energy_along_the_normal_eV": 0.07, "binding_that_remains_eV": 0.07, "spare_eV": 0.02, "gained_by_changes_of_spin_state_eV": 0.02, "drift_of_the_total_energy_%_of_the_kick": -1.0}, {"kick_eV": 4.892, "outcome": "Cl₃Si leaves", "after_fs": 182, "steps_calculated": 85, "highest_rise_Å": 3.52, "kinetic_energy_along_the_normal_eV": 0.59, "binding_that_remains_eV": 0.07, "spare_eV": 0.52, "gained_by_changes_of_spin_state_eV": 0.03, "drift_of_the_total_energy_%_of_the_kick": 0.2}, {"kick_eV": 6.16, "outcome": "Cl₃Si leaves", "after_fs": 178, "steps_calculated": 87, "highest_rise_Å": 3.74, "kinetic_energy_along_the_normal_eV": 0.82, "binding_that_remains_eV": 0.14, "spare_eV": 0.64, "gained_by_changes_of_spin_state_eV": 0.03, "drift_of_the_total_energy_%_of_the_kick": 1.6}, {"kick_eV": 6.499, "outcome": "Cl₃Si leaves", "after_fs": 176, "steps_calculated": 85, "highest_rise_Å": 3.81, "kinetic_energy_along_the_normal_eV": 0.86, "binding_that_remains_eV": 0.28, "spare_eV": 0.55, "gained_by_changes_of_spin_state_eV": 0.02, "drift_of_the_total_energy_%_of_the_kick": 0.9}], "the_slowest_flight_that_left": {"about": "In r²SCAN, after the kick of 3.997 eV. The rise, the kinetic energy and the pull are along the normal, for the centre of mass of the kicked atoms with any ligands that hung on them, less any that have broken away. Their moment is that within the PAW spheres, which hold only part of it.", "columns": ["fs", "rise_Å", "kinetic_energy_eV", "the_cell's_potential_energy_eV", "pull_back_eV_per_Å", "moment_μB"], "rows": [[12.9, 0.59, 3.43, 0.49, 1.74, 0.0], [23.67, 1.02, 2.55, 1.02, 2.24, 0.0], [39.07, 1.52, 1.37, 1.54, 2.47, 0.0], [65.47, 2.02, 0.32, 2.25, 0.51, 0.0], [98.47, 2.5, 0.29, 2.98, 1.59, 0.06], [212.87, 3.01, 0.15, 3.2, -1.47, 0.07], [281.07, 3.52, 0.28, 3.3, 0.77, 0.1]], "hardest_pull_eV_per_Å": 2.47, "at_a_rise_of_Å": 1.52, "as_Cl₃Si_comes_clear": {"angle_from_the_normal_deg": 51, "kinetic_energy_of_its_sideways_motion_eV": 0.11, "kinetic_energy_of_its_rotation_and_vibration_eV": 0.5, "kinetic_energy_of_the_slab_eV": 0.3, "largest_move_of_an_atom_of_the_slab_Å": 0.26}}, "least_energy_of_a_particle_that_could_give_the_kick": {"about": "By the kinematics of one elastic head-on collision, from the r²SCAN threshold. They hold only for one direct hit from behind the atom, as by an electron that has crossed a thin foil, and aren't thresholds for a plasma's ions.", "an_ion_eV": {"He": 10.7, "Ne": 4.22, "Ar": 3.91, "Kr": 4.67, "Xe": 5.82}, "an_electron_keV": 59.5}, "tests_of_the_method": {"The frozen removal energy in r²SCAN on a Γ-centred 3×3 mesh": {"eV": 4.43, "difference_eV": 0.0, "difference_%": 0.0}}, "structure": {"about": "In Å, with atoms counted from 0.", "cell": [[11.531, 0.0, 0.0], [-5.766, 9.986, 0.0], [0.0, 0.0, 25.7]], "symbols": ["Si", "Si", "Si", "Si", "Si", "Si", "Si", "Si", "Si", "Si", "Si", "Si", "Si", "Si", "Si", "Si", "Si", "Si", "H", "H", "H", "H", "H", "H", "H", "H", "H", "Si", "Si", "Si", "Si", "Si", "Si", "Si", "Si", "Si", "Si", "Si", "Si", "Si", "Si", "Si", "Si", "Si", "Si", "Si", "Si", "Si", "Si", "Si", "Si", "Si", "Si", "Si", "Si", "Si", "Si", "Si", "Si", "Si", "Si", "H", "H", "H", "H", "H", "Cl", "H", "H", "H", "Cl", "Cl", "H", "H", "Si", "Si", "H", "H"], "positions": [[1.922, 7.767, 3.496], [5.766, 1.11, 3.496], [3.844, 4.438, 3.496], [5.766, 7.767, 3.496], [9.609, 1.11, 3.496], [7.687, 4.438, 3.496], [-1.922, 7.767, 3.496], [1.922, 1.11, 3.496], [0.0, 4.438, 3.496], [0.0, 6.658, 4.28], [3.844, 0.0, 4.28], [1.922, 3.329, 4.28], [3.844, 6.658, 4.28], [7.687, 0.0, 4.28], [5.766, 3.329, 4.28], [-3.844, 6.658, 4.28], [0.0, 0.0, 4.28], [-1.922, 3.329, 4.28], [1.922, 7.767, 2.0], [5.766, 1.11, 2.0], [3.844, 4.438, 2.0], [5.766, 7.767, 2.0], [9.609, 1.11, 2.0], [7.687, 4.438, 2.0], [-1.922, 7.767, 2.0], [1.922, 1.11, 2.0], [0.0, 4.438, 2.0], [3.837, 6.645, 6.625], [7.688, 0.007, 6.628], [5.759, 3.335, 6.632], [-3.835, 6.663, 6.649], [-5.765, 9.97, 6.623], [-1.932, 3.337, 6.627], [-0.005, 6.656, 6.628], [3.846, 0.003, 6.631], [1.922, 3.322, 6.629], [1.909, 5.537, 7.406], [0.007, 8.877, 7.402], [3.843, 2.218, 7.427], [5.768, 5.556, 7.426], [3.841, 8.864, 7.39], [7.683, 2.232, 7.416], [-1.914, 5.54, 7.448], [-3.84, 8.89, 7.437], [-0.012, 2.208, 7.369], [5.749, 5.589, 9.784], [3.869, 8.805, 9.722], [7.656, 2.308, 9.766], [-1.886, 5.525, 9.814], [-3.838, 8.916, 9.794], [1.917, 5.538, 9.747], [0.025, 8.879, 9.741], [3.889, 2.233, 9.779], [3.837, 4.457, 10.528], [1.937, 7.755, 10.508], [5.806, 1.102, 10.528], [7.659, 4.5, 10.544], [5.78, 7.787, 10.544], [0.052, 4.61, 10.833], [-1.898, 7.781, 10.516], [2.162, 1.047, 10.822], [3.93, 10.196, 10.215], [1.941, 7.744, 12.0], [-0.024, 2.198, 8.867], [-1.85, 7.819, 12.003], [0.071, 5.348, 12.135], [9.243, 3.364, 13.594], [2.79, 0.665, 12.126], [5.784, 1.055, 12.016], [3.759, 4.484, 12.016], [7.78, 6.313, 13.702], [5.969, 3.567, 13.653], [8.941, 1.789, 10.277], [5.713, 7.807, 12.033], [0.34, 2.364, 11.552], [7.652, 4.441, 12.885], [-0.909, 1.58, 11.447], [0.636, 2.526, 13.003]], "held_atoms": [0, 1, 2, 3, 4, 5, 6, 7, 8, 9, 10, 11, 12, 13, 14, 15, 16, 17, 18, 19, 20, 21, 22, 23, 24, 25, 26], "kicked_atoms": [70], "direction_of_the_kick": [0, 0, 1], "moves_of_over_0.2_Å_by_the_end_of_the_trial_at_3.997_eV": {"H 61": [0.19, -0.02, 0.12], "Cl 66": [0.08, -0.39, 0.82], "Cl 70": [-0.17, -3.27, 3.57], "Cl 71": [-0.16, -0.41, 0.8], "Si 75": [-0.05, -0.8, 2.36], "H 76": [-0.05, 0.23, 0.09], "H 77": [0.09, 0.23, -0.1]}}, "run_times": ["r²SCAN relaxation in VASP (78 atoms): 274 s on 32 vCPUs (AMD EPYC).", "single point in VASP (r²SCAN), 8 runs (74 to 78 atoms): 75 to 624 s each on 32 vCPUs (AMD EPYC, Intel Xeon).", "single points of a free atom or molecule in VASP, in several spin states (r²SCAN), 5 runs (1 to 4 atoms): 31 to 64 s each on 16 vCPUs (AMD EPYC, Intel Xeon).", "a leg of a r²SCAN trajectory in VASP, 10 runs (78 atoms): 1,835 to 4,583 s each on 32 vCPUs (AMD EPYC, Intel Xeon).", "single points in VASP (r²SCAN, r²SCAN+rVV10, PBEsol, RPBE), 2 runs (77 to 78 atoms): 148 to 258 s each on 32 vCPUs (AMD EPYC, Intel Xeon).", "single points of a free atom or molecule in VASP, in several spin states (r²SCAN, r²SCAN+rVV10, PBEsol, RPBE) (1 atoms): 41 s on 16 vCPUs (AMD EPYC).", "r²SCAN single point in VASP, with Bader's charges by critic2 (78 atoms): 93 s on 32 vCPUs (AMD EPYC).", "single points in VASP (r²SCAN, HSE06), 2 runs (77 to 78 atoms): 1,070 to 1,360 s each on 32 vCPUs (AMD EPYC, Intel Xeon).", "single points of a free atom or molecule in VASP, in several spin states (r²SCAN, HSE06) (1 atoms): 42 s on 16 vCPUs (Intel Xeon)."]}